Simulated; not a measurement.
{"formula": "Ti6CuSb2", "space_group": "P-62m", "property": "Mössbauer parameters", "of": {"nucleus": "121Sb"}, "method": {"name": "r²SCAN", "program": "dft", "known_error": "In our tests its isomer shifts missed 16 measured ones by 0.5 mm/s on average, and its quadrupole couplings missed 83 measured ones of various elements, three of them Sb's, by 10% in the median."}, "notes": ["The parameters are for atoms at rest. Velocities are for the γ ray of 37.13 keV. The coupling is eQVzz, for the ground level's tabulated quadrupole moment Q of −543 mb (Stone, IAEA, INDC(NDS)-0833, 2021).", "The hyperfine field rests on the calculated magnetic order, leaves out its orbital and dipolar parts, and isn't given as a value. At Sb in Pd₂MnSb it was 15% too large (Phys. Rev. C 13, OSTI 7362589).", "The isomer shift is against InSb, from the density at the nucleus by a straight line that is fitted to the measured shifts of 16 sites. In our tests that line put InSb itself at +0.47 mm/s, and not at zero. How well it ranks similar crystals hasn't been tested.", "Spin–orbit coupling is left out, which can move the gradients at and beside Sb. In our tests it moved some heavy elements' by next to nothing, and Bi's in Bi₂Se₃ by over half.", "The gradients are those of the magnetic state, whose order, uneven filling of the orbitals or slight distortion can give a site a gradient or an asymmetry that the structure's symmetry forbids."], "caution": "The crystal's structure or ground state is in some doubt; see the notes after the results.", "structure": {"cell": {"a": 7.195, "c": 3.543}, "sites": [["Ti", "3f", 0.3951, 0, 0], ["Ti", "3g", 0.7608, 0, 0.5], ["Cu", "1a", 0, 0, 0], ["Sb", "2d", "1/3", "2/3", 0.5]], "relaxed_in": "r²SCAN", "starting_structure": "a calculated one from the Open Quantum Materials Database"}, "values": {"sites": {"Sb": {"isomer_shift_mm_per_s": 2.13, "quadrupole_coupling_mm_per_s": -2.77, "Vzz_1e21_V_per_m2": 6.32, "asymmetry": 0.0, "Vzz_axis": "along c", "contact_hyperfine_field_T": null}}}, "ground_state": {"method": "r²SCAN", "program": "dft", "energy_above_hull_meV_per_atom": 22, "magnetic_order": "antiferromagnetic", "kind_of_order_is_decided_in_this_method": false}, "notes_on_the_results": {"notes": ["At Sb the calculation gives a contact hyperfine field of zero.", "By Löwdin's projections, Sb's valence shell holds 1.53 s and 3.91 p electrons, of which the p orbital along the axis of Vzz holds 1.25 electrons, and the two across it 1.33 each on average. These counts move charge from anions to cations, so they compare only between sites with like neighbours, and to about 0.03 electron. In our tests an imbalance of under 0.2 electron followed the gradient poorly. In a few test crystals an s electron was worth about −19 mm/s of shift, and a p electron +1.", "The remaining notes are on the crystal's structure and ground state.", "The magnetic order is undecided, since the lowest states are too close to rank with confidence. Only some starts reach its moments, and DFT often gives such a metal moments that the real one lacks, so this one's may not be real."]}, "run_times": {"this_property": ["r²SCAN single point with electric field gradients, 2 runs (18 atoms, spin-polarised): 1.9 min (300 k-points) and 4.1 min (600 k-points) on 16 vCPUs (AMD EPYC).", "r²SCAN single point (18 atoms, 512 k-points, spin-polarised): 4.3 min on 16 vCPUs (AMD EPYC).", "Together these used 2.7 vCPU-hours."]}}